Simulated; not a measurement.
{"property": "capture of carriers at a defect's level", "host": "orthorhombic Si₂N₂O", "formula": "Si2N2O", "space_group": "Cmc2_1", "defect": "Zn on a site of Si", "symbol": "Zn_Si", "level": "(-1/-2)", "series": ["Capture at the levels of Zn_Si in orthorhombic Si₂N₂O", "Capture at the (-1/-2) level of Zn_Si in orthorhombic Si₂N₂O, alone and with a neighbouring defect", "Capture at the (-1/-2) level of defects on a site of Si in orthorhombic Si₂N₂O", "Capture at the (-1/-2) level of Zn on a cation's site, in several hosts"], "method": "Every value is calculated by DFT, and not measured, in our plane-wave PAW DFT code. Each is under its method's name: the screened hybrid HSE06; DD-r²SCAN, which is r²SCAN with a share of 1/ε∞ = 0.311 of unscreened exact exchange; the middle-range hybrid HISS; or plain r²SCAN, whose gap is too narrow. The cell has 160 sites, on r²SCAN's lattice, with one mean-value k-point and smooth cutoffs centred on 510 eV (HSE06 and HISS) and 540 eV (DD-r²SCAN and r²SCAN). Each charge's start came from a search of many sites, shapes and spins in r²SCAN and HSE06. HSE06 relaxed those starts. To find two states that a downhill path joins, one charge's structure is then given the other charge and relaxed. Each method relaxed both states at those spins, and followed each along the line through the minima, with closed shells kept unpolarised. Lower electronic states were searched for at both minima's structures, and not at the other points. The points take a looser SCF tolerance than the default, which moved a test's energy by under 0.2 meV. Where the carrier leaves its orbital on the defect, the difference of the two curves is extended as a straight line. Levels have Kumagai and Oba's correction (Phys. Rev. B 89, 195205), and count from that method's own band edges. The ions beyond the cell are added, as a second vibration that a point charge displaces, to the relaxation energies, Huang–Rhys factors, light, barriers and cross-sections. Cross-sections follow Alkauskas, Yan and Van de Walle (Phys. Rev. B 90, 075202), on each method's anharmonic curves. All take HSE06's electron–phonon coupling with the bands within 26 meV of the edge, uncorrected for the cell's charge, and a point charge's Sommerfeld factor at HSE06's harmonic mean mass. That analysis is by our own code. There is no spin–orbit coupling, dispersion term, vibrational entropy or narrowing of the gap by vibrations.", "lab_check": {"result": "This kind missed most of the marks that were set before it was compared with measurements. Only its levels passed. The figures are HSE06's, mostly for Si, Ge and GaN, and no gate oxide or silicon nitride was checked.", "levels": "Passed in HSE06 and DD-r²SCAN, and missed in the other two. 55 of 57 were found, and missed by 0.13 eV on average (10% of the gap), and by up to 0.67. DD-r²SCAN's missed by 0.13, HISS's by 0.18 and r²SCAN's by 0.28. Differences within a host missed by 0.14 eV, which is 90% of their mean size, though those over 0.2 eV had the right sign in 93% of pairs. The only three in oxides (Ga₂O₃ and ZnO) were all about 0.4 eV too shallow (34 to 71% of their depth). HSE06's gaps of GaN and AlN are 8% too narrow, and the other hybrids' 5 to 16% too wide. Oxides' gaps may be further off.", "relaxation_energies": "Missed. 20 were too large by 0.17 eV on average (53% of the measured mean), as an offset and not a factor, and the other hybrids' were larger still. In GaN about 0.07 eV of that comes from how the measured ones are defined. Changes within a host were good to 28%, and those over 0.1 eV had the right sign in 96% of pairs. Ten phonon energies were 37% too low, largely as they leave out the ions beyond the cell.", "light": "Missed. All 16 energies were too low, by 0.45 eV on average (17%; DD-r²SCAN's missed by 12% and HISS's by 11%) and by up to 1.3 in ZnO, though changes over 0.2 eV within a host all had the right sign. Ten widths in GaN were within 11% on average, but their order was unreliable.", "cross_sections": "Missed badly. 30 of 44 got a value. The 16 that release under three times their relaxation energy were off by a median factor of 10, and by up to 10⁵. The other 14 were off by a median factor of about 6,000, and by up to 10¹⁰ or more, nearly all too low, as were all 7 at attractive centres.", "barriers": "Missed. The cross-sections' own had a value for only 11, which missed by 0.02 eV on average, or as much as their size. Of the 16 classical barriers on the curves, 8 were under 0.1 eV, and the rest were 0.12 to 2.3 eV. So a high barrier or a small cross-section here doesn't show that the real capture is slow."}, "known_error": "A random sample, of 69 levels of 25 defects, was repeated in HSE06 in a cell about twice as large, at one k-point. In gaps over 2 eV the levels moved by 0.3% of the gap on average, the relaxation energies by 1.5% of their mean and the barriers by 5% of theirs. In narrower gaps those were 1.3%, 7% and 27%, the last mostly in a few cases. Cross-sections typically moved under twofold, but at worst by over 10⁵ (in Ge). By the later, fuller set of those repeats, about one in nine distances between the minima, and one in seven Huang–Rhys factors, moved by 10% or more. Searching 26 crossings in all coordinates changed their barriers by about 20% of their mean, and lowered 5 by over 0.1 eV. In a small cell, VASP's HSE06 repeated 172 sums of the two relaxation energies to 0.3% of their mean in the wider gaps, and to 0.5% in the narrower. In one more it ended in another electronic state, and was 55% higher. A barrier that rests on an extended curve is rough. Searching 47 defects again, with three times the random moves, found a state that was over 0.1 eV lower at 5 of their 154 stable charges (3%), all in oxides.", "definitions": "Q is the mass-weighted distance along the straight line from the higher charge's minimum (x = 0) to the lower's (x = 1). A charge's relaxation energy is its energy at the other's structure above its own minimum. Its phonon energy is from the cell's curvature along Q about that minimum, and its Huang–Rhys factor counts the phonons in its relaxation. A barrier on the curves is the least classical energy at which the two states meet, with the carrier at its band's edge. Tunnelling or a crossing off the line can make a real activation energy far lower, and a repulsive centre's field adds to it. Marcus's is (released − λ)²/4λ, for the mean relaxation energy λ, where the two are within twofold. A capture is inverted if it releases more than the final charge's relaxation energy. Light's energies are vertical ones, between the level and that band's edge. They're given where they lie in the gap and both charges keep the carrier on the defect, and don't show that it glows. A width is at half height, for a Gaussian. It takes one vibration along the line for all those in the cell, and so is narrower than they would give wherever soft and stiff ones both take part. A cross-section is for direct capture by many phonons alone, into one final structure, and is the coefficient over √(3kT/m), with the density-of-states mass. It leaves out capture through excited or hydrogen-like states, other vibrations, Auger capture and light, so a real one can be far larger. The carrier is taken to be in its band, though many oxides trap holes by themselves. A host's atom between the sites, with an empty site beside it, has sometimes just swung aside by about 1 Å, with its bonds whole. A small v is a vacancy.", "notes_with_values_in_HSE06_unless_they_name_another_method": ["Some of these results are doubtful; see the notes after them."], "band_gap_eV": {"HSE06": 6.6, "DD-r²SCAN": 8.05, "HISS": 7.43, "r²SCAN": 5.63}, "level_above_valence_band_eV": {"HSE06": 1.91, "DD-r²SCAN": 2.83, "HISS": 2.42, "r²SCAN": 1.45}, "distance_between_the_minima_u½Å": {"HSE06": 1.49, "DD-r²SCAN": 1.55, "HISS": 1.54, "r²SCAN": 0.91}, "longest_move_of_an_atom_Å": {"HSE06": 0.14, "DD-r²SCAN": 0.13, "HISS": 0.13, "r²SCAN": 0.1}, "part_of_each_relaxation_energy_from_ions_beyond_the_cell_eV": 0.24, "states": [{"charge": -1, "net_spin_μB": 1, "structure_in_HSE06": "One Zn lies on a 4-fold site of Si, with 1 O at 1.85 Å and 3 N at 1.91 to 2.03 Å.", "relaxation_energy_eV": {"HSE06": 0.75, "DD-r²SCAN": 1.02, "HISS": 1.04, "r²SCAN": 0.48}, "phonon_energy_meV": {"HSE06": 48, "DD-r²SCAN": 52, "HISS": 52, "r²SCAN": 50}, "Huang_Rhys_factor": {"HSE06": 12.0, "DD-r²SCAN": 17.0, "HISS": 17.0, "r²SCAN": 6.6}}, {"charge": -2, "net_spin_μB": 0, "structure_in_HSE06": "One Zn lies on a 4-fold site of Si, with 1 O at 1.88 Å and 3 N at 1.93 to 1.96 Å.", "relaxation_energy_eV": {"HSE06": 1.01, "DD-r²SCAN": 1.15, "HISS": 1.16, "r²SCAN": 0.56}, "phonon_energy_meV": {"HSE06": 56, "DD-r²SCAN": 58, "HISS": 59, "r²SCAN": 56}, "Huang_Rhys_factor": {"HSE06": 16.0, "DD-r²SCAN": 17.0, "HISS": 17.0, "r²SCAN": 7.4}}], "electron_capture": {"reaction": "Zn_Si(-1) + e⁻ → Zn_Si(-2)", "centre": "repulsive", "energy_released_eV": {"HSE06": 4.69, "DD-r²SCAN": 5.22, "HISS": 5.01, "r²SCAN": 4.18}, "barrier_on_the_curves_eV": {"HSE06": "over 2.5", "DD-r²SCAN": "over 2.5", "HISS": "over 2.5", "r²SCAN": "over 2.5"}, "Marcus's_barrier_eV": {"HSE06": "over 2.5", "DD-r²SCAN": "over 2.5", "HISS": "over 2.5", "r²SCAN": "over 2.5"}, "emitted_light_eV": {"HSE06": 3.68, "DD-r²SCAN": 4.07, "HISS": 3.85, "r²SCAN": 3.62}, "its_width_at_0_K_eV": {"HSE06": 0.64, "DD-r²SCAN": 0.67, "HISS": 0.68, "r²SCAN": 0.53}, "absorbed_light_that_frees_the_carrier_eV": {"HSE06": 5.44, "DD-r²SCAN": 6.24, "HISS": 6.05, "r²SCAN": 4.66}, "doubts_on_the_cross_section": "In HSE06 the capture releases over three times its relaxation energy, where one vibration gives far too little, and other routes usually take over.", "direct_multiphonon_cross_section_at_300_K_cm²": {"HSE06": "under 1e-24", "DD-r²SCAN": "under 1e-24", "HISS": "under 1e-24", "r²SCAN": "under 1e-24"}, "in_HSE06": {"coupling_eV_per_u½Å": 0.016, "coupling_taken_at": "Zn_Si(-1)", "Sommerfeld_factor_at_300_K": 0.00042}}, "hole_capture": {"reaction": "Zn_Si(-2) + h⁺ → Zn_Si(-1)", "centre": "attractive", "energy_released_eV": {"HSE06": 1.91, "DD-r²SCAN": 2.83, "HISS": 2.42, "r²SCAN": 1.45}, "barrier_rests_on_an_extended_curve_in": "HSE06, DD-r²SCAN, HISS and r²SCAN", "Marcus's_barrier_eV": {"HSE06": 0.3, "DD-r²SCAN": 0.7, "HISS": 0.4, "r²SCAN": 0.42}, "emitted_light_eV": {"HSE06": 1.16, "DD-r²SCAN": 1.8, "HISS": 1.38, "r²SCAN": 0.97}, "its_width_at_0_K_eV": {"DD-r²SCAN": 0.61, "HISS": 0.61, "r²SCAN": 0.48}, "absorbed_light_that_frees_the_carrier_eV": {"HSE06": 2.92, "DD-r²SCAN": 3.97, "HISS": 3.58, "r²SCAN": 2.01}, "doubts_on_the_cross_section": "An attractive centre often captures much faster through its hydrogen-like states.", "direct_multiphonon_cross_section_at_300_K_cm²": {"HSE06": 6.3e-15, "DD-r²SCAN": 4e-18, "HISS": 6.1e-16, "r²SCAN": 2.3e-15}, "its_range_among_the_hybrids_in_decades": 3.2, "in_HSE06": {"coupling_eV_per_u½Å": 0.065, "coupling_taken_at": "Zn_Si(-1)", "Sommerfeld_factor_at_300_K": 82.0, "coefficient_at_300_K_cm³_per_s": 4.9e-08, "cross_section_cm²": {"150 K": 8.6e-15, "450 K": 7.5e-15}, "its_activation_energy_near_300_K_eV": 0.0}}, "agreement_between_methods": {"the_level_lies": {"in the gap's lower half": "HSE06, DD-r²SCAN, HISS and r²SCAN"}, "the_lower_barrier_on_the_curves_is": {"the hole's": "HSE06, DD-r²SCAN, HISS and r²SCAN"}, "the_electron's_capture_is": {"inverted": "HSE06, DD-r²SCAN, HISS and r²SCAN"}, "the_hole's_capture_is": {"inverted": "HSE06, DD-r²SCAN, HISS and r²SCAN"}, "range_of_λ_among_the_hybrids_as_percent_of_its_mean": 21}, "atoms_in_HSE06": {"orbital_that_takes_the_carrier": "By Löwdin's projections at x = 0.5 and one k-point, which can make like atoms differ, it has 64% on N3 (mostly p), 9% on N2 (mostly p) and 6% on N7 (mostly p), and 2% on the half of the atoms that is furthest from the defect.", "bonds_and_near_distances_that_change_most_Å_from_-1_to_-2": ["Si1–N3 1.731 → 1.643", "Si2–N3 1.731 → 1.645", "N3–Zn1 2.027 → 1.956", "Si1–N4 1.710 → 1.746", "O1–Zn1 1.846 → 1.880", "N6–Si1 1.719 → 1.750"], "columns": "atom | place at x = 0, in Å from the defect's middle | move to x = 1, in Å | moments at x = 0 and 1, in μB | Bader charges likewise", "nearest_atoms": ["Zn1 | 0.00 0.00 0.00 | -0.05 -0.07 0.04 | 0.04 0.00 | 1.26 1.25", "O1 | 1.71 0.41 0.57 | -0.02 0.06 -0.05 | 0.00 0.00 | -1.56 -1.57", "N1 | -0.46 -0.28 -1.83 | 0.02 0.01 -0.01 | 0.00 0.00 | -2.25 -2.26", "N2 | -1.27 1.17 0.87 | -0.02 0.02 -0.01 | 0.05 0.00 | -2.22 -2.27", "N3 | -0.53 -1.76 0.85 | 0.08 -0.05 -0.01 | 0.68 0.00 | -1.66 -2.27", "Si1 | -0.14 -1.80 2.54 | 0.01 -0.01 -0.08 | 0.05 0.00 | 3.23 3.23", "Si2 | -1.46 -2.95 0.01 | 0.07 0.04 0.05 | 0.04 0.00 | 3.23 3.23", "N4 | -0.55 -0.29 3.25 | 0.01 -0.01 -0.01 | 0.01 0.00 | -2.38 -2.39", "N5 | -1.04 -3.06 -1.64 | 0.00 0.00 0.00 | 0.01 0.00 | -2.39 -2.39", "O2 | 1.44 -2.11 2.68 | 0.02 0.03 0.13 | 0.02 0.00 | -1.68 -1.70", "N6 | -1.04 -3.06 3.28 | 0.02 -0.01 -0.01 | 0.01 0.00 | -2.39 -2.40", "N7 | -1.05 -4.43 0.80 | -0.06 -0.05 -0.01 | 0.04 0.00 | -2.37 -2.40"]}, "curves_in_HSE06": {"columns": "x | Q in u½Å | the cell's energy in eV above its own minimum, of Zn_Si(-1) | of Zn_Si(-2). Brackets mark a point that the curve leaves out, as one charge's electrons are changing their state there or before it, and a dash one that wasn't obtained.", "points": ["-2.08 | -3.10 | 2.593 | 6.338", "-1.52 | -2.26 | 1.394 | 4.385", "-0.99 | -1.47 | 0.596 | 2.833", "-0.48 | -0.71 | 0.141 | 1.624", "0.00 | 0.00 | 0.000 | 0.770", "0.25 | 0.37 | 0.038 | 0.441", "0.50 | 0.74 | 0.152 | 0.200", "0.75 | 1.12 | 0.336 | 0.051", "1.00 | 1.49 | (0.507) | 0.000", "1.42 | 2.11 | (0.810) | 0.148", "1.84 | 2.74 | (1.381) | 0.610", "2.26 | 3.36 | (2.266) | 1.409", "2.69 | 4.01 | – | 2.609"]}, "host_crystal": {"primitive_cell_Å": ["0.0000 0.0000 4.8559", "4.4423 2.7505 0.0000", "-4.4423 2.7505 0.0000"], "supercell_matrix": [[-2, 2, 1], [-2, -2, -1], [0, -2, 1]], "nearest_image_Å": 13.5, "means_over_directions_in_r²SCAN": {"optical_permittivity": 3.21, "static_permittivity": 5.98, "mean_longitudinal_optical_phonon_meV": 130}, "masses_of_one_band_and_valley_in_HSE06": {"electron": {"density_of_states": 0.46, "harmonic_mean": 0.46}, "hole": {"density_of_states": 2.3, "harmonic_mean": 2.3}}}, "notes_on_the_results": {"notes_with_values_in_HSE06_unless_they_name_another_method": ["In HSE06 the carrier changes its orbital on the defect between the minima. The curves keep to one orbital, so barriers beyond that change are less sure."]}, "run_times": ["HSE06 relaxation and search for lower electronic states in our DFT code, 3 runs (160 atoms): 17 to 25 s each on one H100.", "HSE06 in our DFT code: both charges' relaxations, the points of both curves, and the searches for lower electronic states (160 atoms): 165 s on one H100.", "HSE06 relaxation of the perfect supercell, and band edges in the primitive cell, in our DFT code (160 atoms): 15 s on one H200.", "HSE06 electron–phonon couplings with the band edges in our DFT code (160 atoms): 122 s on one H100.", "DD-r²SCAN in our DFT code: both charges' relaxations, the points of both curves, and the searches for lower electronic states (160 atoms): 210 s on one H100.", "DD-r²SCAN relaxation of the perfect supercell, and band edges in the primitive cell, in our DFT code (160 atoms): 26 s on one H200.", "HISS in our DFT code: both charges' relaxations, the points of both curves, and the searches for lower electronic states (160 atoms): 198 s on one H100.", "HISS relaxation of the perfect supercell, and band edges in the primitive cell, in our DFT code (160 atoms): 36 s on one H200.", "r²SCAN in our DFT code: both charges' relaxations, the points of both curves, and the searches for lower electronic states (160 atoms): 609 s on 32 vCPUs (AMD EPYC).", "r²SCAN relaxation of the perfect supercell, and band edges in the primitive cell, in our DFT code (160 atoms): 18 s on 32 vCPUs (AMD EPYC)."]}